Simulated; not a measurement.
{"formula": "SiO2", "space_group": "P3_221", "property": "point defect", "of": {"defect": "Y on Si's site"}, "method": {"name": "DD-RSH-CAM supercell at one k-point, with the atoms relaxed from where r²SCAN left them after a search in PBEsol, and corrected for its size", "program": "VASP 6.6.1, with our DFT code for the band gap and the permittivities, and pydefect 0.10.1 for the correction", "known_error": "This sort of defect wasn't checked systematically, but donors' levels deeper than 0.1 eV were 0.4 eV from measured ones on average, and anion vacancies' 0.2 eV; those tests had no relaxation in the hybrid. This method failed a later check on impurities of many sorts, though it would have passed without the cases in Ge. It missed 6 of 24 measured levels, and we allowed at most a fifth. With each missed one put at a band edge, it was off by 19% of the gap on average, and a guess of mid-gap by 28%. That leaves out 82 more, which it hadn't settled or hadn't been run for. Of the 17 in hosts other than Ge it missed 3, and was off by 14%, against that guess's 25%."}, "notes": ["Charges from +3 to −1 were calculated, in a supercell of 72 atoms whose images lie 9.8 Å apart. There, at one mean-value k-point, away from Γ, VASP relaxed 30 defect structures with PBEsol, and then, with r²SCAN, the best at each charge that the defect held. A relaxation stops, often at its first step in the second functional, once it is predicted to gain under 4 meV more in the first or 8 meV in the second, and that gain is counted. One that runs out of steps may have up to 50 meV left. The size correction (after Kumagai and Oba) uses a static permittivity of 4.4 to 4.6 by axis.", "VASP then relaxed the perfect cell and eight of the defect's structures in DD-RSH-CAM, on the same lattice. The perfect cell's atoms moved by up to 0.12 Å, which gained 1.12 eV, and the defect's structures were given the same moves beforehand. The valence-band top is the perfect cell's highest level, moved by r²SCAN's step from its k-point to the true top. The gap of 10.94 eV is DD-RSH-CAM's by our DFT code on r²SCAN's structure, plus the 0.09 eV by which relaxing widened it at the cell's k-point. DD-RSH-CAM's share of exact exchange falls from 100% at short range to 42% at long range, which is the inverse of the crystal's electronic permittivity, and is half way between at 0.3 Å.", "The remaining notes are on the crystal's structure and ground state.", "The gap in r²SCAN is typically 20 to 30% too narrow, by our tests."], "caution": "Some of these results are doubtful; see the notes after them.", "values": {"stable_charges": null, "transition_levels": null}, "structure": {"cell": {"a": 4.923, "c": 5.418}, "sites": [["Si", "3a", 0.4693, 0, "2/3"], ["O", "6c", 0.1448, 0.7315, 0.5483]], "relaxed_in": "r²SCAN", "starting_structure": "a measured one from the Crystallography Open Database"}, "ground_state": {"method": "r²SCAN", "program": "our DFT code", "energy_above_hull_meV_per_atom": 0, "magnetic_order": "none"}, "notes_on_the_results": {"notes": ["The defect's levels aren't settled, since at a charge of +3, +2 and +1 the whole cell rearranged. Started from the same rearrangement, the perfect supercell gains nothing that matters in PBEsol, so the rearrangement is the defect's own, and reaches too far for this cell. The study goes on without counting those runs of the defect, so none of the numbers below is settled.", "Its levels in DD-RSH-CAM aren't settled, since not every run finished soundly.", "Counting from the valence-band top, the study from r²SCAN's energies, in HSE06's gap of 7.8 eV, has (+3/+1) at 0.23 eV; (+1/0) unsettled at 0.32 eV; (0/−1) at 2.79 eV. That puts (+3/+1) 7.55 eV and (0/−1) 4.99 eV below HSE06's conduction-band bottom. That study's energy at a charge of 0 isn't plain r²SCAN's, whose self-interaction tends to spread a carrier. The trapped hole's energy is taken from its orbital, as calculated in the same structure without that carrier.", "These further numbers aren't settled. States at a charge of +3 and +1 aren't counted, since in the hybrid even the atoms far from the defect moved a long way. States at a charge of +2 and +1 aren't counted, since the whole cell rearranged before the hybrid's own relaxation. If they are counted, then by DD-RSH-CAM's own states, at +3, +2, +1, 0 and −1, (+3/+1) lies 2.96 eV above the valence-band top, (+1/0) lies 3.58 eV above the valence-band top, (0/−1) lies 4.00 eV above the valence-band top, the uncounted state at a charge of +2 misses being stable by 0.47 eV and the uncounted state at a charge of +1 misses being stable by 0.90 eV.", "No functional gave this defect settled charges or levels, so there are none to compare."]}, "run_times": {"this_property": ["Our DFT code, r²SCAN DFPT permittivity and Born charges with their ground state (9 atoms, 5×5×5 k-mesh, further k-points of its own for the field's response): 7 s on 4 vCPUs (AMD EPYC 9R45).", "Our DFT code, RPA@r²SCAN dielectric matrix at one q-point with its ground state (9 atoms, 9 k-points, 1,021 empty bands, 150 eV screening cutoff): 10 s on 16 vCPUs (AMD EPYC).", "Our DFT code, DD-RSH-CAM single point (9 atoms, 4×4×4 k-mesh): 12 s on 16 vCPUs (AMD EPYC).", "Our DFT code, DD-RSH-CAM's screened stand-in single point with band energies (9 atoms, 4×4×4 k-mesh, bands at 3 k-points): 17 s on 16 vCPUs (AMD EPYC).", "Our DFT code, r²SCAN single point (9 atoms, 5×5×5 k-mesh): 3 s on 4 vCPUs (AMD EPYC).", "Our DFT code, HSE06 single point with band energies (9 atoms, 4×4×4 k-mesh, bands at 3 k-points): 11 s on 16 vCPUs (AMD EPYC).", "Our DFT code, r²SCAN single point with band energies (9 atoms, 180 k-points, bands at 4 k-points): 4 s on 4 vCPUs (AMD EPYC).", "Our DFT code, r²SCAN DFPT Γ-point phonons, permittivity and Born charges with their ground state (9 atoms, 5×5×5 k-mesh, further k-points of its own for the field's response): 11 s on 16 vCPUs (AMD EPYC).", "pydefect, finite-size charge corrections, 44 runs: 2 to 4 s each on 4 vCPUs, summing to 1.8 min.", "Its runs, timed or not, include those on the perfect crystal, and the semilocal search for the defect's structures."]}}